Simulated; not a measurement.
{"formula": "Ca2Pt7", "space_group": "R-3m", "property": "plasma frequency and Fermi velocity", "method": {"name": "r²SCAN", "program": "The DFT code and BoltzTraP2 26.3.1", "known_error": "In our tests on 28 metals, its plasma frequencies missed the measured ones by 13% in the median and were mostly too high, most of all in the magnets Fe and FeSn, at 1.7 and 2.6 times the measured."}, "notes": ["BoltzTraP2 interpolated the bands from 1344 irreducible k-points. The sums over the Fermi surface are at 300 K, without spin–orbit coupling. The plasma frequency is Drude's, unscreened. All electrons are taken to have one mean free path λ, which isn't calculated. Correlations that make electrons heavier are left out."], "values": {"plasma_frequency_eV": 3.7, "rms_fermi_velocity_1e5_m_per_s": 4.59, "resistivity_times_mean_free_path_1e-16_ohm_m2": 17.8, "lowest_plasma_frequency_eV": 2.84, "highest_plasma_frequency_eV": 4.06, "resistivity_times_mean_free_path_along_best_axis_1e-16_ohm_m2": 15.2, "resistivity_times_mean_free_path_along_worst_axis_1e-16_ohm_m2": 26.9}, "structure": {"cell": {"a": 5.37, "c": 39.549}, "sites": [["Ca", "6c", 0, 0, 0.3514], ["Ca", "6c", 0, 0, 0.4498], ["Pt", "3a", 0, 0, 0], ["Pt", "6c", 0, 0, 0.1116], ["Pt", "6c", 0, 0, 0.2227], ["Pt", "9d", 0.5, 0, 0.5], ["Pt", "18h", 0.1654, 0.8346, 0.7218]], "relaxed_in": "r²SCAN", "starting_structure": "a calculated one from the Alexandria database"}, "ground_state": {"method": "r²SCAN", "program": "dft", "energy_above_hull_meV_per_atom": 0, "magnetic_order": "none"}, "notes_on_the_results": {"notes": ["The plasma frequency is 4.06 eV in the ab plane and 2.84 along c, with a root mean square of 3.70. On their own k-mesh, these sums have 0.46 states per eV and atom at the Fermi level.", "The resistivity times λ is 15.2 × 10⁻¹⁶ Ω m² in the ab plane and 26.9 along c, with a harmonic mean of 17.8."]}, "run_times": {"this_property": ["r²SCAN single point with band energies, 11 runs (18 atoms, 169 k-points): from 12 s (bands at 80 k-points) to 1.9 min (bands at 540 k-points) on 16 vCPUs, summing to 12 min.", "BoltzTraP2, band interpolation and Boltzmann transport, 5 runs (18 atoms, 13 bands): from 4 s (42 irreducible k-points) to 48 s (1,344 irreducible k-points) on 4 vCPUs (Intel Xeon), summing to 75 s.", "Together these used 3.4 vCPU-hours."]}}